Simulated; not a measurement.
{"material": "amorphous Ta₀.₆Al₀.₄O₂.₁ on Si", "family": "amorphous insulators on silicon, germanium and other cubic channels", "design": {"channel": "Si", "host": "Ta", "guest": "Al", "share": 0.4, "nitrogen": 0}, "what": "one cell of amorphous Ta₀.₆Al₀.₄O₂.₁", "formula": "Al14Ta20O71", "method": "Quenched from the melt with the learned potential PET-MAD, which also gave the vibrations, and relaxed with its cell in r²SCAN (our DFT code). The gap with vibrations is from one snapshot, so its difference from the gap at rest is noisy. A gap is at Γ. It passes over one filled level for every 20 anions, and up to as many empty ones that are spread over fewer than ten atoms. The optical permittivity is from r²SCAN in VASP.", "check_against_measurements": {"summary": "This method failed its check, against internal photoemission from one group on 12 channels and photoemission from seven groups on silicon. Between channels, a change in the insulator's conduction edge over the channel's valence edge was 0.68 eV off (root mean square), where 0.5 was allowed and predicting no change gives 0.70. A change of insulator was 0.69 eV off for electrons, against 0.64, and 0.87 for holes, against 0.92. Without silica, both were about twice as far off as predicting no change. Against internal photoemission, the conduction edges of insulators other than silica lay 0.5 eV too low on silicon, on average, and 0.5 eV too high on germanium. Barriers for holes were 0.7 eV too high on average, and Al₂O₃'s and HfO₂'s on silicon 0.9 to 2.3 eV too high. Nine of the alloy channels weren't compared, SiGe among them. The channel's gap, which the barrier for electrons subtracts, is unchecked, as are the density, the permittivity and the bonds.", "properties": {}}, "caveats": ["By our own rule, a cell is partly crystallised if its cations' strongest Bragg peak is over half a perfect crystal's. Glassy ones have 0.15 to 0.4 of it, and some lie between.", "The hybrid's gaps of these glasses can miss those of real films by about 2 eV either way. Silica's is 9.9 eV against a measured 8.9 (Afanas'ev and Stesmans, 2000)."], "quench_ps": 13.8, "partly_crystallised": false, "density_g_cm3": 5.289, "optical_permittivity_zz": 3.161, "gap_ev": {"r2scan": 4.185, "hse06": 5.308, "dielectric_dependent_pbe0": 6.715, "dielectric_dependent_pbe0_with_vibrations": 6.285}, "cations": {"Al": {"anions_around": 4.357, "median_bond_angstrom": 1.784}, "Ta": {"anions_around": 5.55, "median_bond_angstrom": 1.958}}, "largest_force_left_ev_angstrom": 0.064, "structure_from_learned_potential": {"lattice_angstrom": [[11.74, 0.0, 0.0], [0.0, 11.74, 0.0], [0.0, 0.0, 11.74]], "sites_fractional": [["O", 0.4855, 0.9563, 0.7987], ["O", 0.058, 0.8101, 0.4677], ["O", 0.5182, 0.4059, 0.1046], ["O", 0.5898, 0.7341, 0.4093], ["O", 0.9084, 0.599, 0.2376], ["O", 0.1893, 0.2031, 0.2866], ["O", 0.7414, 0.884, 0.6941], ["O", 0.7759, 0.5678, 0.7779], ["Ta", 0.5104, 0.0653, 0.9116], ["O", 0.1754, 0.5415, 0.1057], ["Ta", 0.8706, 0.7276, 0.113], ["O", 0.8445, 0.2194, 0.5138], ["O", 0.6642, 0.4198, 0.9409], ["Ta", 0.7904, 0.5629, 0.6222], ["Ta", 0.7686, 0.5154, 0.2832], ["O", 0.0622, 0.6276, 0.9065], ["Al", 0.2827, 0.1653, 0.6028], ["O", 0.2965, 0.0271, 0.6749], ["O", 0.9906, 0.0116, 0.363], ["O", 0.3616, 0.5588, 0.0142], ["Al", 0.4473, 0.9372, 0.1681], ["Al", 0.9367, 0.2049, 0.1042], ["Ta", 0.7777, 0.0121, 0.7899], ["O", 0.0656, 0.9727, 0.6308], ["O", 0.6403, 0.2413, 0.4616], ["O", 0.6733, 0.0178, 0.9044], ["Ta", 0.0954, 0.972, 0.4724], ["O", 0.3924, 0.7991, 0.1722], ["O", 0.6415, 0.6601, 0.606], ["O", 0.0343, 0.2063, 0.9867], ["Al", 0.4542, 0.2952, 0.7464], ["O", 0.2729, 0.6067, 0.8153], ["O", 0.3956, 0.558, 0.2377], ["O", 0.7419, 0.8817, 0.4463], ["Ta", 0.1928, 0.5463, 0.9369], ["O", 0.3891, 0.1546, 0.4764], ["Al", 0.1634, 0.9776, 0.7436], ["O", 0.3309, 0.8003, 0.667], ["O", 0.7538, 0.1396, 0.7039], ["Al", 0.5974, 0.5853, 0.4553], ["O", 0.7454, 0.4472, 0.1481], ["O", 0.4421, 0.9937, 0.0311], ["O", 0.2025, 0.681, 0.2703], ["Ta", 0.6841, 0.8212, 0.3024], ["Ta", 0.2908, 0.1024, 0.356], ["Al", 0.7111, 0.2489, 0.6064], ["Al", 0.0683, 0.2882, 0.3162], ["O", 0.9828, 0.2892, 0.7226], ["O", 0.5871, 0.9109, 0.2239], ["O", 0.0602, 0.5829, 0.4054], ["Ta", 0.025, 0.6698, 0.5328], ["O", 0.7768, 0.3902, 0.6189], ["Ta", 0.6573, 0.8208, 0.5698], ["Ta", 0.7679, 0.2272, 0.3468], ["O", 0.177, 0.1207, 0.4999], ["O", 0.0491, 0.317, 0.4644], ["O", 0.4468, 0.4155, 0.8325], ["O", 0.9129, 0.0204, 0.8657], ["O", 0.3697, 0.3002, 0.6176], ["O", 0.5214, 0.4683, 0.5172], ["O", 0.811, 0.6222, 0.0138], ["O", 0.9183, 0.8173, 0.9888], ["Ta", 0.0886, 0.7923, 0.971], ["Al", 0.0223, 0.0486, 0.971], ["O", 0.6671, 0.2625, 0.2301], ["O", 0.9406, 0.2321, 0.2524], ["O", 0.5825, 0.6177, 0.9281], ["O", 0.5824, 0.1952, 0.0018], ["O", 0.8147, 0.252, 0.0383], ["O", 0.1328, 0.6595, 0.6411], ["Al", 0.4858, 0.4433, 0.2488], ["Ta", 0.0775, 0.5766, 0.2401], ["O", 0.1128, 0.9391, 0.0188], ["O", 0.7206, 0.6882, 0.2175], ["O", 0.2293, 0.7289, 0.0156], ["O", 0.1499, 0.8366, 0.8131], ["O", 0.8271, 0.3856, 0.3584], ["O", 0.8369, 0.8633, 0.2221], ["Ta", 0.1008, 0.2513, 0.8288], ["O", 0.6028, 0.5138, 0.3149], ["O", 0.9406, 0.0539, 0.1091], ["Ta", 0.3128, 0.6647, 0.1564], ["O", 0.0332, 0.7121, 0.1265], ["Ta", 0.4956, 0.4906, 0.9602], ["O", 0.1584, 0.3903, 0.8927], ["O", 0.9503, 0.5041, 0.588], ["O", 0.2014, 0.233, 0.7146], ["O", 0.7506, 0.5675, 0.4535], ["O", 0.8751, 0.7017, 0.5959], ["Ta", 0.4876, 0.3141, 0.4972], ["Al", 0.8986, 0.0033, 0.2445], ["Ta", 0.6712, 0.3073, 0.0661], ["Al", 0.2308, 0.7237, 0.7343], ["O", 0.5265, 0.9018, 0.5794], ["Al", 0.722, 0.56, 0.915], ["O", 0.3919, 0.0482, 0.2494], ["O", 0.1217, 0.0823, 0.8464], ["O", 0.5734, 0.279, 0.657], ["O", 0.4282, 0.1785, 0.8332], ["O", 0.7819, 0.0767, 0.3041], ["Al", 0.4088, 0.9207, 0.6778], ["O", 0.231, 0.9529, 0.3818], ["Ta", 0.9409, 0.3393, 0.5739], ["O", 0.0788, 0.4199, 0.2509], ["O", 0.4434, 0.3366, 0.345]]}, "structure_after_r2scan": {"lattice_angstrom": [[12.289, -0.186, -0.028], [-0.186, 11.33, -0.036], [-0.028, -0.036, 11.578]], "sites_fractional": [["O", 0.4758, 0.9399, 0.803], ["O", 0.0526, 0.7979, 0.4484], ["O", 0.5243, 0.4095, 0.1043], ["O", 0.6078, 0.7453, 0.4118], ["O", 0.9129, 0.6001, 0.2413], ["O", 0.1804, 0.2047, 0.281], ["O", 0.7344, 0.878, 0.6972], ["O", 0.7758, 0.5836, 0.7832], ["Ta", 0.5144, 0.0538, 0.9136], ["O", 0.1842, 0.5319, 0.1134], ["Ta", 0.8837, 0.7355, 0.1228], ["O", 0.8259, 0.2091, 0.5145], ["O", 0.662, 0.4315, 0.9386], ["Ta", 0.7922, 0.5694, 0.6259], ["Ta", 0.7688, 0.5259, 0.2854], ["O", 0.0767, 0.6239, 0.9108], ["Al", 0.2835, 0.1672, 0.6015], ["O", 0.298, 0.0289, 0.6791], ["O", 0.987, 0.0202, 0.3696], ["O", 0.3654, 0.5619, 0.019], ["Al", 0.4544, 0.9381, 0.181], ["Al", 0.9322, 0.2105, 0.0891], ["Ta", 0.7709, 0.0084, 0.7948], ["O", 0.0782, 0.9571, 0.6246], ["O", 0.6325, 0.2369, 0.4607], ["O", 0.6678, 0.0008, 0.9087], ["Ta", 0.0943, 0.9645, 0.4633], ["O", 0.3937, 0.7979, 0.19], ["O", 0.6457, 0.659, 0.6076], ["O", 0.0262, 0.2115, 0.9736], ["Al", 0.4601, 0.2932, 0.7513], ["O", 0.2781, 0.6068, 0.8159], ["O", 0.3979, 0.5517, 0.2475], ["O", 0.7371, 0.9077, 0.4609], ["Ta", 0.2026, 0.5458, 0.9413], ["O", 0.3805, 0.1562, 0.4749], ["Al", 0.1689, 0.9744, 0.7405], ["O", 0.3238, 0.7963, 0.6526], ["O", 0.7405, 0.1407, 0.7126], ["Al", 0.6046, 0.5893, 0.4567], ["O", 0.742, 0.456, 0.1484], ["O", 0.4502, 0.9891, 0.0401], ["O", 0.2039, 0.6702, 0.281], ["Ta", 0.705, 0.854, 0.3055], ["Ta", 0.2823, 0.1055, 0.3488], ["Al", 0.7033, 0.2476, 0.6092], ["Al", 0.0565, 0.2765, 0.3093], ["O", 0.9802, 0.2848, 0.7163], ["O", 0.5913, 0.9156, 0.2288], ["O", 0.0622, 0.5605, 0.4052], ["Ta", 0.0263, 0.6579, 0.5302], ["O", 0.7752, 0.3896, 0.6233], ["Ta", 0.6446, 0.8276, 0.5681], ["Ta", 0.7512, 0.2222, 0.3475], ["O", 0.1825, 0.1159, 0.4959], ["O", 0.0299, 0.3032, 0.4576], ["O", 0.4545, 0.42, 0.8352], ["O", 0.9071, 0.0176, 0.8592], ["O", 0.3755, 0.3004, 0.625], ["O", 0.5222, 0.4705, 0.5142], ["O", 0.8031, 0.6425, 0.0218], ["O", 0.9416, 0.8185, 0.9939], ["Ta", 0.102, 0.794, 0.9781], ["Al", 0.0169, 0.0456, 0.9622], ["O", 0.6619, 0.2568, 0.2245], ["O", 0.9341, 0.2072, 0.2464], ["O", 0.5839, 0.6343, 0.9347], ["O", 0.5921, 0.1938, 0.993], ["O", 0.8136, 0.2638, 0.0353], ["O", 0.13, 0.6554, 0.64], ["Al", 0.4929, 0.4434, 0.2508], ["Ta", 0.0775, 0.5694, 0.2386], ["O", 0.1175, 0.9508, 0.018], ["O", 0.7389, 0.7016, 0.238], ["O", 0.2349, 0.7319, 0.0284], ["O", 0.1612, 0.8337, 0.8161], ["O", 0.8198, 0.3778, 0.3516], ["O", 0.8509, 0.8781, 0.2208], ["Ta", 0.0987, 0.252, 0.8179], ["O", 0.6077, 0.5186, 0.3133], ["O", 0.9365, 0.0541, 0.0949], ["Ta", 0.3139, 0.6588, 0.1704], ["O", 0.0414, 0.7072, 0.131], ["Ta", 0.4976, 0.5015, 0.9647], ["O", 0.1652, 0.3879, 0.8912], ["O", 0.9427, 0.5, 0.5846], ["O", 0.1946, 0.2371, 0.7015], ["O", 0.7504, 0.5638, 0.457], ["O", 0.8861, 0.7025, 0.5949], ["Ta", 0.4861, 0.3104, 0.4985], ["Al", 0.9052, 0.0331, 0.2435], ["Ta", 0.674, 0.3133, 0.0604], ["Al", 0.231, 0.7196, 0.7304], ["O", 0.5197, 0.9088, 0.5812], ["Al", 0.7168, 0.5789, 0.9191], ["O", 0.3908, 0.0518, 0.2542], ["O", 0.1149, 0.0803, 0.8374], ["O", 0.5707, 0.2771, 0.6565], ["O", 0.4361, 0.1716, 0.8371], ["O", 0.7723, 0.0631, 0.3005], ["Al", 0.4033, 0.9187, 0.6755], ["O", 0.2164, 0.9517, 0.3598], ["Ta", 0.9287, 0.3303, 0.5692], ["O", 0.0518, 0.4062, 0.2301], ["O", 0.4503, 0.3282, 0.3412]]}, "run_times": ["r²SCAN and HSE06 on the channel's crystal in our DFT code (8 atoms): 26 s on 16 vCPUs (Intel Xeon).", "melt, quench and vibrations of the glass with PET-MAD, 6 runs (105 atoms): 1,544 to 1,998 s each on 4 vCPUs (AMD EPYC, Intel Xeon).", "r²SCAN relaxation of the glass in our DFT code, 6 runs (105 atoms): 143 to 488 s each on 16 vCPUs (AMD EPYC).", "levels of the glass in our DFT code, once with HSE06 and twice with dielectric-dependent PBE0, 6 runs (105 atoms): 181 to 343 s each on 16 vCPUs (AMD EPYC).", "melt and quench of the insulator on the channel with PET-MAD, 10 runs (222 atoms): 1,376 to 5,538 s each on 16 vCPUs (AMD EPYC).", "r²SCAN relaxation of the stack in our DFT code, 10 runs (222 atoms): 93 to 482 s each on 16 vCPUs (AMD EPYC, Intel Xeon)."]}